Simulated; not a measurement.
{"formula": "Zr5Sn3N", "space_group": "P6_3/mcm", "property": "relaxed structure and formation energy", "method": {"name": "r²SCAN", "program": "dft", "known_error": "On alloys and other crystals with few anions or none in our tests, it missed measured formation enthalpies by 0.05 eV per atom and volumes by 1.5% on average. Its competing phases and elements may have used one too. Put on one zero, their energies agreed within 0.13 meV per atom in nine of ten, but about one magnetic run in fifty ended in another state."}, "notes": ["A learned potential took the relaxation's first steps, and DFT finished it. No distortion of lower symmetry was looked for, except any that an order of spins or orbitals brings, so the crystal may be unstable against one.", "The values with spin–orbit coupling rest on a further run, with no atom moved. All the others leave it out.", "The hull is built from a list of measured and predicted phases of these elements, in the same method. Most of those were relaxed by a learned potential and then loosely by DFT, which in a few left the potential's cell as it was.", "In our tests the cohesive energies of 22 transition metals missed by 0.4 eV per atom on average, and a compound carries its elements' errors in proportion.", "The states at the Fermi level are averaged over about 0.1 eV.", "A label such as Zr1 counts that element's sites, in the structure's order.", "The formation energy is relative to ω-Zr (lower in r²SCAN than its usual form), grey Sn and N₂ molecules.", "Our list of phases has no other structure of this formula, so none was compared."], "structure": {"cell": {"a": 8.451, "c": 5.781}, "sites": [["Zr", "4d", "1/3", "2/3", 0], ["Zr", "6g", 0.2205, 0, 0.25], ["Sn", "6g", 0.5946, 0, 0.25], ["N", "2b", 0, 0, 0]], "relaxed_in": "r²SCAN", "before_relaxation": {"source": "a calculated one from the Materials Project", "space_group": "P6_3/mcm", "cell": {"a": 8.453, "c": 5.778}, "sites": [["Zr", "4d", "1/3", "2/3", 0], ["Zr", "6g", 0.2209, 0, 0.25], ["Sn", "6g", 0.5946, 0, 0.25], ["N", "2b", 0, 0, 0]]}}, "values": {"formation_energy_eV_per_atom": -0.951, "energy_above_hull_meV_per_atom": 0, "cohesive_energy_eV_per_atom": 5.73, "band_gap_eV": 0.0, "states_at_fermi_level_per_eV_per_atom": 0.5, "unenhanced_sommerfeld_coefficient_mJ_per_K2_per_mol_of_atoms": 1.18, "density_g_per_cm3": 7.67, "volume_Å3_per_atom": 19.86, "magnetic_order": "none", "formation_energy_with_spin_orbit_eV_per_atom": -0.953, "band_gap_with_spin_orbit_eV": 0.0, "states_at_fermi_level_with_spin_orbit_per_eV_per_atom": 0.5, "dimensions_of_bonding": 3, "is_polar": false, "nearest_neighbours_Å": {"Zr–N": 2.36, "Zr–Zr": 2.89, "Zr–Sn": 2.95}, "neighbours": {"Zr1": "8 Zr (2 at 2.89 and 6 at 3.69 Å) and 6 Sn at 2.95 Å", "Zr2": "2 N at 2.36 Å (76° apart), 5 Sn (2 at 2.97, 1 at 3.16 and 2 at 3.29 Å) and 10 Zr (2 at 3.23, 4 at 3.44 and 4 at 3.69 Å)", "Sn": "9 Zr at 2.95 to 3.29 Å and 2 Sn at 3.30 Å", "N": "6 Zr at 2.36 Å [NZr₆ octahedron, angles 86 to 94°]"}, "lowest_mixture_of_other_formulas": [{"formula": "Zr5Sn4", "space_group": "P6_3/mcm", "share_of_atoms": 0.6, "formation_energy_eV_per_atom": -0.65, "structure_is_from": "the Materials Project"}, {"formula": "ZrN", "space_group": "P6_3/mmc", "share_of_atoms": 0.222, "formation_energy_eV_per_atom": -1.953, "structure_is_from": "our own calculations"}, {"formula": "Zr5Sn3", "space_group": "P6_3/mcm", "share_of_atoms": 0.178, "formation_energy_eV_per_atom": -0.633, "structure_is_from": "the Materials Project"}], "energy_above_that_mixture_meV_per_atom": -14}, "notes_on_the_results": {"notes": ["The ZrN in the mixture lies 16 meV per atom below a measured form, which is in space group Fm-3m (COD 1538058).", "The relaxed crystal is itself among the listed phases, one from the Materials Project, and the Materials Project or the COD lists a sample in its space group.", "No lower state came from starting with parallel or opposed spins."]}, "run_times": {"relaxation_and_ground_state": ["r²SCAN single point, 3 runs (18 atoms): from 9 s (150 k-points, light settings) to 13 s (6×6×6 k-mesh, light settings) on 4 vCPUs (AMD EPYC), summing to 35 s.", "r²SCAN single point, 9 runs: from 8 s (18 atoms, 150 k-points, spin-polarised, light settings) to 1.7 min (36 atoms, 108 k-points, spin-polarised, light settings) on 16 vCPUs (AMD EPYC), summing to 4.6 min.", "r²SCAN relaxation (18 atoms, 175 k-points, 5 steps): 10 s on 16 vCPUs (AMD EPYC).", "r²SCAN single point with band energies (18 atoms, 175 k-points, bands at 78 k-points): 20 s on 16 vCPUs (AMD EPYC).", "r²SCAN single point with density of states (18 atoms, 80 k-points, 640-point k-mesh for the density of states): 9 s on 16 vCPUs (AMD EPYC).", "r²SCAN+SOC single point with density of states (18 atoms, 80 k-points, 640-point k-mesh for the density of states): 31 s on 16 vCPUs (AMD EPYC).", "Together these used 95 vCPU-minutes."]}}